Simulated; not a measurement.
{"formula": "C7H7NO3", "space_group": "P-1", "property": "effective masses", "method": {"name": "r²SCAN+rVV10 without spin–orbit coupling or phonons, as the bare bands' conductivity masses, averaged over each edge's carriers at 300 K", "program": "The DFT code and BoltzTraP2 26.3.1", "known_error": "We have no test on crystals of molecules or on bands as narrow as its electrons', whose masses depend strongly on the functional, and whose real carriers often hop as small polarons."}, "notes": ["A carrier's mass is the harmonic mean over directions.", "The distance to the next band is the least at one k-point, among the states within 0.1 eV of the edge.", "Coordinates of k are in the reciprocal axes of the conventional cell.", "The remaining notes are on the crystal's structure and ground state.", "In a crystal of molecules, the gap in r²SCAN+rVV10 was typically 35 to 45% narrower than by G₀W₀ in our tests."], "structure": {"cell": {"a": 6.127, "b": 7.178, "c": 7.694, "alpha": 111.05, "beta": 93.26, "gamma": 92.07}, "sites": [["C", "2i", 0.0645, 0.1641, 0.2921], ["C", "2i", 0.0766, 0.6753, 0.3491], ["C", "2i", 0.1273, 0.2445, 0.6195], ["C", "2i", 0.1412, 0.756, 0.6808], ["C", "2i", 0.2004, 0.1631, 0.4411], ["C", "2i", 0.2106, 0.6764, 0.5004], ["C", "2i", 0.2826, 0.7577, 0.8468], ["H", "2i", 0.1201, 0.1057, 0.1523], ["H", "2i", 0.1281, 0.6131, 0.2086], ["H", "2i", 0.1809, 0.7117, 0.9395], ["H", "2i", 0.3596, 0.1018, 0.4214], ["H", "2i", 0.3445, 0.9131, 0.9265], ["H", "2i", 0.368, 0.6117, 0.4776], ["H", "2i", 0.4362, 0.3411, 0.1048], ["O", "2i", 0.2007, 0.3183, 0.9349], ["O", "2i", 0.4463, 0.1724, 0.7503], ["O", "2i", 0.4568, 0.6322, 0.7893], ["N", "2i", 0.2675, 0.245, 0.7763]], "relaxed_in": "r²SCAN+rVV10", "starting_structure": "a measured one from the Crystallography Open Database"}, "values": {"electron_mass_mₑ": 3.9, "electron_masses_by_direction_mₑ": {"at 23° from [101]": 2.0, "at 6° from [10−1]": 4.6, "at 12° from b": 15}, "electron_density_of_states_mass_mₑ": 5.6, "effective_density_of_conduction_states_at_300_K_per_cm3": 3.3e+20, "conduction_bottom_at": "near k = (0.45, 0.19, −0.54)", "distance_to_the_next_conduction_band_eV": 0.09, "hole_mass_mₑ": 2.5, "hole_masses_by_direction_mₑ": {"at 9° from b": 1.5, "at 26° from the normal to the bc plane": 2.7, "at 21° from [10−1]": 7.0}, "hole_density_of_states_mass_mₑ": 2.8, "effective_density_of_valence_states_at_300_K_per_cm3": 1.2e+20, "valence_top_at": "zone-boundary point k = (0, 0, 0.5)", "distance_to_the_next_valence_band_eV": 0.37}, "ground_state": {"method": "r²SCAN+rVV10", "program": "dft", "energy_above_hull_meV_per_atom": 388, "magnetic_order": "none"}, "notes_on_the_results": {"notes": ["The remaining notes are on the crystal's structure and ground state.", "Its volume ends 6% smaller than in the measured structure from which it began. The calculation leaves out thermal and zero-point expansion."]}, "run_times": {"this_property": ["r²SCAN+rVV10 single point with band energies, 6 runs (36 atoms, 36 k-points): from 6 s (bands at 1 k-point) to 22 s (bands at 320 k-points) on 16 vCPUs (AMD EPYC), summing to 84 s.", "BoltzTraP2, band interpolation and Boltzmann transport (36 atoms, 4 bands, 446 irreducible k-points): 10 s on 4 vCPUs (AMD EPYC).", "Together these used 23 vCPU-minutes."]}}